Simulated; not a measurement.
{"formula": "Mg2CoGe", "space_group": "P6_3/mmc", "property": "relaxed structure and formation energy", "method": {"name": "r²SCAN", "program": "dft", "known_error": "On alloys and other crystals with few anions or none in our tests, it missed measured formation enthalpies by 0.05 eV per atom and volumes by 1.5% on average. Its competing phases and elements may have used any of our builds. Put on one zero, their energies agreed within 0.13 meV per atom in nine of ten, but about one magnetic run in fifty ended in another state."}, "notes": ["A learned potential took the relaxation's first steps, and DFT finished it. No distortion of lower symmetry was looked for, except any that an order of spins or orbitals brings, so the crystal may be unstable against one.", "The hull is built from a list of measured and predicted phases of these elements, in the same method. Most of those were relaxed by a learned potential and then loosely by DFT, which in a few left the potential's cell as it was.", "In our tests the cohesive energies of 22 transition metals missed by 0.4 eV per atom on average, and a compound carries its elements' errors in proportion.", "The states at the Fermi level are averaged over about 0.1 eV.", "The formation energy is relative to hcp Mg, ferromagnetic fcc Co (lower in r²SCAN than its usual form) and diamond Ge.", "Our list of phases has no other structure of this formula, so none was compared.", "r²SCAN puts the magnetic metals Cr, Fe and Co too low in energy beside many of their compounds, so one that has been made can seem unstable, most of all where that element is among its competing phases. In our tests, the formation energies of CoSb, Co₂P, Zr₂Co, HfCo₂, FeGe, FeSi and Cr₃Si lay about 0.1 to 0.2 eV per atom above measured ones, but those of Pt's alloys with Cr or Fe (CrPt₃, FePt, FePt₃ and Fe₃Pt) lay about as far below."], "caution": "Some of these results are doubtful; see the notes after them.", "values": {"formation_energy_eV_per_atom": -0.124, "energy_above_hull_meV_per_atom": 139, "cohesive_energy_eV_per_atom": 3.13, "band_gap_eV": 0.0, "states_at_fermi_level_per_eV_per_atom": 0.27, "unenhanced_sommerfeld_coefficient_mJ_per_K2_per_mol_of_atoms": 0.64, "density_g_per_cm3": 4.62, "volume_Å3_per_atom": 16.18, "magnetic_order": "none", "list_of_orders": [{"order": "spins opposed in all of the Co–Co pairs at 5.04 Å (0.3 μB on Co)", "energy_meV_per_magnetic_atom": -3.3}, {"order": "spins opposed in half of the Co–Co pairs at 5.04 Å (0.2 μB on Co)", "energy_meV_per_magnetic_atom": -1.0}, {"order": "no moments", "energy_meV_per_magnetic_atom": 0}], "dimensions_of_bonding": 3, "is_polar": false, "nearest_neighbours_Å": {"Co–Ge": 2.37, "Mg–Ge": 2.78}, "neighbours": {"Mg": "3 Ge at 2.78 Å, 4 Co (3 at 2.78 and 1 at 3.00 Å) and 4 Mg (3 at 2.83 and 1 at 2.90 Å)", "Co": "3 Ge at 2.37 Å and 8 Mg (6 at 2.78 and 2 at 3.00 Å)", "Ge": "3 Co at 2.37 Å and 6 Mg at 2.78 Å"}, "lowest_mixture_of_other_formulas": [{"formula": "Mg2Ge", "space_group": "Fm-3m", "share_of_atoms": 0.75, "formation_energy_eV_per_atom": -0.351, "structure_is_from": "the Materials Project"}, {"formula": "Co", "share_of_atoms": 0.25}], "energy_above_that_mixture_meV_per_atom": 139}, "structure": {"cell": {"a": 4.101, "c": 8.888}, "sites": [["Mg", "4f", "1/3", "2/3", 0.5871], ["Co", "2c", "1/3", "2/3", 0.25], ["Ge", "2b", 0, 0, 0.25]], "relaxed_in": "r²SCAN", "before_relaxation": {"source": "a calculated one from the Alexandria database", "space_group": "P6_3/mmc", "cell": {"a": 4.143, "c": 8.884}, "sites": [["Mg", "4f", "1/3", "2/3", 0.5854], ["Co", "2c", "1/3", "2/3", 0.25], ["Ge", "2b", 0, 0, 0.25]]}}, "notes_on_the_results": {"notes": ["The relaxed crystal is itself among the listed phases, one from Alexandria.", "This is the lowest state found from eight collinear starts. The list's distances and energies, per Co, are from rougher runs with fewer k-points, on the structure relaxed from parallel spins. With the two compared states relaxed and with the full k-points, the lowest of them loses its moments."]}, "run_times": {"relaxation_and_ground_state": ["The learned potential PET-OMat, first guess at the structure, which DFT may not use (8 atoms): 10 s on 4 vCPUs (AMD EPYC).", "r²SCAN single point, 10 runs (8 atoms): from 7 s (324 k-points, light settings) to 40 s (864 k-points, spin-polarised) on 4 vCPUs, summing to 2.7 min.", "r²SCAN single point, 4 runs (16 atoms, spin-polarised, light settings): from 10 s (162 k-points) to 16 s (200 k-points) on 16 vCPUs (AMD EPYC), summing to 54 s.", "r²SCAN relaxation, 2 runs (8 atoms, 405 k-points, spin-polarised, 6 steps): 11 to 14 s each on 16 vCPUs (AMD EPYC).", "r²SCAN single point with band energies (8 atoms, 500 k-points, bands at 158 k-points): 19 s on 4 vCPUs (AMD EPYC).", "Together these used 34 vCPU-minutes."]}}